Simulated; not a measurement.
{"step": "SiO* → O* + Si*", "face": "Ir(111)", "about": "Part of a survey of atoms and small clusters of C, B, Si and P, some with N or O, which a precursor or co-reactant might leave in the thermal atomic layer deposition of Ir on itself. The slab was cut from the crystal at rev-vdW-DF2's lattice (a = 3.859 Å), and is 11.1 Å thick, with its lowest 67% of atoms held. In rev-vdW-DF2's tests of this slab with Cl, CO and an adatom, a finer k-mesh than the energies' moved an energy of adsorption by up to 0.02 eV (1.0%), a wider cell (where the site was the same) by 0.05 eV (2.3%), and more held layers by 0.06 eV (2.9%), where the percentages are of those energies' mean size.", "method": "Plane-wave PAW DFT in our DFT code. rev-vdW-DF2 made the structures and vibrations, from starts that learned potentials proposed, and r²SCAN+rVV10, optB88-vdW and RPBE are single points on those structures. optB88-vdW is close kin to rev-vdW-DF2, so their agreement shows little, and RPBE has no dispersion, so it binds large fragments too weakly. A star marks what is adsorbed. Each fragment is alone in its cell on a clean face, where a film that grows is crowded and rough. Energies are electronic, with no zero-point energy unless they say so. The slab is Ir96, with its lowest 64 atoms held, in a cell of 1.03 nm² by 27.5 Å, with a dipole correction. Its k-mesh is 2×2 shifted for structures and 3×3 shifted for energies, which are extrapolated from a Gaussian smearing of 0.2 eV. Each energy had a search for lower electronic states. rev-vdW-DF2's also tested for a magnet, and the other methods have spin only where it found one. Wavenumbers are with the slab held still, so by the reduced mass the stretch of a bond to one of its atoms is too low, by up to about half where that atom is much the lighter. Reactants and products are each at their lowest found, and apart, from runs that aren't among those timed here. Free molecules and solids were relaxed in rev-vdW-DF2 too, in cells and meshes of their own, and each method has one cutoff for them and the slab. Atoms count as bonded within 1.22 times the sum of their covalent radii plus 0.1 Å, and hollows of different stacking aren't told apart.", "search": "The learned potential PET-MAD began 18 scans and 40 guesses with the bonds half made, and refined the lowest, which it also tried at 24 other places. Another learned potential climbed from 32 copies of the lowest tops. DFT tried 4 of the lowest paths, and a lower one may exist. Moves between sites and conformers are taken to be faster than the step. One calculator jumped between all these structures, which is the likely cause of any warning on its trajectory's energy.", "known_errors": ["Against 15 barriers of small molecules on Ru, Rh, Ir and NiAl, derived from measurements (three are those of functionals that match molecular beams, one of them RPBE), the mean absolute error was 0.41 eV (46% of the mean size) in rev-vdW-DF2, 0.50 (55%) in r²SCAN+rVV10, 0.35 (39%) in optB88-vdW and 0.16 (18%) in RPBE. On average rev-vdW-DF2 put the 7 from the gas 0.56 eV (77%) too low, the 5 splittings on the surface 0.29 eV (31%) too low and the 3 recombinations 0.28 eV (22%) too high. In rev-vdW-DF2, 29 differences between them of over 0.2 eV (0.87 on average) were 58% off, and 86% had the right sign. So rev-vdW-DF2 missed our pass mark (0.2 eV and 25%, with differences under 50% off and 85% right in sign). RPBE met it. Trends between faces are barely tested. No measured case had a halogen, a precursor or a large ligand, or was on Mo or a silicide.", "No measured case had B, Si, P, a bare cluster or a C–C scission, and the error in an energy of formation grows with each atom.", "A random 162 steps were searched again on PET-MAD alone, about three times as hard and from another seed. In rev-vdW-DF2 its top was over 0.1 eV lower (about 14% of a typical barrier) in 24, and that much higher in 11. Only 10 of the lower ones were converged saddles that lead to the products, and those were at most 0.5 eV lower.", "As a test of the program alone, VASP made r²SCAN+rVV10 single points on the same structures for 1099 steps of smaller fragments without spin. Its barriers differed from our DFT code's by a mean 0.004 eV (0.6% of their mean size), and by at most 0.03."], "outcome": "The top is a saddle that was converged on DFT's forces, with a negative curvature along its mode. DFT relaxations from its two sides gave the structures before and after it. Those could stop at 0.05 eV/Å, so either may be a shelf and no true minimum.", "top_above_the_reactants_eV": {"rev-vdW-DF2": 1.31, "r²SCAN+rVV10": 1.47, "optB88-vdW": 1.35, "RPBE": 1.67, "range": "0.36 eV, 25% of their mean size (0.16 eV without RPBE)"}, "top_above_the_free_molecule_eV": {"rev-vdW-DF2": -1.64, "r²SCAN+rVV10": -2.02, "optB88-vdW": -1.51, "RPBE": -0.88, "range": "1.14 eV, 75% of their mean size (0.51 eV without RPBE)", "signs": "agree"}, "reaction_energy_eV": {"rev-vdW-DF2": 0.48, "r²SCAN+rVV10": 0.46, "optB88-vdW": 0.54, "RPBE": 0.84, "range": "0.38 eV, 66% of their mean size (0.08 eV without RPBE)", "signs": "agree"}, "rates": {"about": "By transition-state theory, at kT/h over the highest in free energy of the top and the two sides, with no tunnelling, diffusion or count of equivalent paths. Where two fragments meet, a constant is per site, and is to be multiplied by both coverages. The adsorbate's atoms vibrate harmonically on a rigid slab, with imaginary modes and those under 50 cm⁻¹ raised to that, which understates the entropy of what is loosely bound.", "°C": [200, 300, 400], "forward": {"rev-vdW-DF2_zero_point_change_to_the_top_eV": -0.04, "rev-vdW-DF2_prefactor_over_the_top_at_300_°C_per_s": "2.3e+12", "log10_rate_constant_per_s": {"rev-vdW-DF2": [-1.3, 1.1, 2.8], "r²SCAN+rVV10": [-3.0, -0.3, 1.6], "optB88-vdW": [-1.6, 0.9, 2.6], "RPBE": [-5.1, -2.0, 0.1], "range": [3.8, 3.1, 2.7], "range_without_RPBE": [1.7, 1.4, 1.2]}}, "backward": {"rev-vdW-DF2_zero_point_change_to_the_top_eV": -0.04, "rev-vdW-DF2_prefactor_over_the_top_at_300_°C_per_s": "1.6e+13", "log10_rate_constant_per_s": {"rev-vdW-DF2": [4.6, 6.2, 7.2], "r²SCAN+rVV10": [2.8, 4.6, 5.9], "optB88-vdW": [5.0, 6.4, 7.5], "RPBE": [4.7, 6.2, 7.3], "range": [2.2, 1.8, 1.6], "range_without_RPBE": [2.2, 1.8, 1.6]}}, "from_the_gas": {"about": "Of an ideal gas that is trapped at every collision, and then either leaves or takes this step, on 15 sites a nm².", "collisions_per_site_and_s_at_10_Pa": [12000.0, 11000.0, 10000.0], "log10_chance_per_collision": {"rev-vdW-DF2": [0.0, 0.0, 0.0], "r²SCAN+rVV10": [0.0, 0.0, 0.0], "optB88-vdW": [0.0, 0.0, 0.0], "RPBE": [0.0, 0.0, 0.0], "range": [0.0, 0.0, 0.0], "range_without_RPBE": [0.0, 0.0, 0.0]}}}, "in_rev-vdW-DF2": {"apart": {"SiO*": "Si to 3 Ir", "O*": "O to 3 Ir", "Si*": "Si to 3 Ir"}, "along_the_path": {"before": {"eV_against_the_top_on_the_structures_mesh": -1.06, "parting_O1–Si2_Å": 1.62, "bonded": "O to 1 Ir; Si to 3 Ir"}, "top": {"eV_against_the_top_on_the_structures_mesh": 0.0, "parting_O1–Si2_Å": 2.17, "bonded": "O to 3 Ir; Si to 3 Ir"}, "after": {"eV_against_the_top_on_the_structures_mesh": -0.57, "parting_O1–Si2_Å": 3.09, "bonded": "O to 3 Ir; Si to 3 Ir"}}, "at_the_top": {"bonds_to_the_slab_Å": {"O1–Ir(s)": [2.06, 2.14, 2.3], "Si2–Ir(s)": [2.34, 2.4, 2.89]}, "own_bonds_Å": {"O1–Si2": 2.17}, "bader_charge_e": 0.13, "bader_charges_e": {"O1": -0.9, "Si2": 1.03}, "work_function_eV": {"clean": 5.75, "with_it": 5.58}, "d_band_centre_of_the_bonded_atoms_when_clean_eV": -2.13, "largest_move_of_a_slab_atom_Å": 0.12, "wavenumbers_cm-1": "270i 93 212 303 337 441", "structure_Å": "O1 0.00 0.00 1.47; Si2 0.90 1.91 1.96; Ir(s) -1.36 0.60 0.06; Ir(s) 0.05 -1.79 0.04; Ir(s) 1.51 0.57 0.06; Ir(s) 0.03 3.00 0.08; Ir(s) 2.79 2.97 0.05"}}, "notes": ["No barrier was sought between the gas and its adsorbed state."], "run_times": ["a search for a fragment's poses with the learned potential PET-MAD (98 atoms): 194 s on 16 vCPUs (Intel Xeon).", "a search for a step's saddles with the learned potential PET-MAD (98 atoms): 388 s on 16 vCPUs (AMD EPYC).", "rev-vdW-DF2 search for a saddle and its ends in our DFT code, with the learned potential PET-MAD choosing the steps, 2 runs (98 atoms): 1,072 to 2,296 s each on 16 vCPUs (Intel Xeon).", "rev-vdW-DF2 relaxation of a slab in our DFT code (96 atoms): 58 s on 16 vCPUs (AMD EPYC).", "rev-vdW-DF2 single point on a slab in our DFT code, with a search for lower electronic states, 3 runs (96 to 98 atoms): 30 to 729 s each on 16 vCPUs (AMD EPYC, Intel Xeon).", "r²SCAN+rVV10 single point on a slab in our DFT code, with a search for lower electronic states, 2 runs (96 to 98 atoms): 206 to 473 s each on 16 vCPUs (AMD EPYC, Intel Xeon).", "optB88-vdW single point on a slab in our DFT code, with a search for lower electronic states, 2 runs (96 to 98 atoms): 52 to 203 s each on 16 vCPUs (AMD EPYC, Intel Xeon).", "RPBE single point on a slab in our DFT code, with a search for lower electronic states, 2 runs (96 to 98 atoms): 39 to 58 s each on 16 vCPUs (AMD EPYC).", "searches for saddles and their ends with a learned potential, and not DFT (98 atoms): 5 s on one shared H100.", "rev-vdW-DF2 force constants of an adsorbate by finite differences in our DFT code (98 atoms): 299 s on 16 vCPUs (AMD EPYC)."]}